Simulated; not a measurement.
{"formula": "Fe5CoPt4", "space_group": "Pmmm", "property": "plasma frequency and Fermi velocity", "method": {"name": "r²SCAN", "program": "The DFT code and BoltzTraP2 26.3.1", "known_error": "In our tests on 28 metals, its plasma frequencies missed the measured ones by 13% in the median and were mostly too high, most of all in the magnets Fe and FeSn, at 1.7 and 2.6 times the measured."}, "notes": ["BoltzTraP2 interpolated the bands from 280 irreducible k-points. The sums over the Fermi surface are at 300 K, without spin–orbit coupling. The plasma frequency is Drude's, unscreened. All electrons are taken to have one mean free path λ, which isn't calculated. Correlations that make electrons heavier are left out.", "These are the figures of the magnetic order that is given, and can change much with that order.", "The remaining notes are on the crystal's structure and ground state.", "r²SCAN puts the magnetic metals Cr, Fe and Co too low in energy beside many of their compounds, so one that has been made can seem unstable, most of all where that element is among its competing phases.", "r²SCAN can give a metal moments that are too large, or that the real one lacks, and can choose the wrong order."], "structure": {"cell": {"a": 2.747, "b": 3.594, "c": 13.674}, "sites": [["Fe", "1a", 0, 0, 0], ["Fe", "2q", 0, 0, 0.2059], ["Fe", "2q", 0, 0, 0.4103], ["Co", "1h", 0.5, 0.5, 0.5], ["Pt", "2t", 0.5, 0.5, 0.1018], ["Pt", "2t", 0.5, 0.5, 0.3063]], "relaxed_in": "r²SCAN", "starting_structure": "a calculated one from the Alexandria database"}, "values": {"plasma_frequency_eV": 5.71, "rms_fermi_velocity_1e5_m_per_s": 5.44, "resistivity_times_mean_free_path_1e-16_ohm_m2": 10.9, "lowest_plasma_frequency_eV": 5.2, "highest_plasma_frequency_eV": 6.19, "resistivity_times_mean_free_path_along_best_axis_1e-16_ohm_m2": 8.42, "resistivity_times_mean_free_path_along_worst_axis_1e-16_ohm_m2": 15.1, "spin_polarisation_of_current_percent": 57}, "ground_state": {"method": "r²SCAN", "program": "dft", "energy_above_hull_meV_per_atom": 51, "magnetic_order": "ferromagnetic"}, "notes_on_the_results": {"notes": ["The plasma frequency is 6.19 eV along a, 5.71 along b and 5.20 along c, with a root mean square of 5.71.", "The resistivity times λ is 8.42 × 10⁻¹⁶ Ω m² along a, 11.2 along b and 15.1 along c, with a harmonic mean of 10.9.", "The mean plasma frequency is 5.07 eV for the majority spin and 2.63 eV for the minority spin, which add in squares. In these sums the two spins have 0.11 and 0.46 states per eV and atom, with root-mean-square velocities of 11.0 and 2.79 × 10⁵ m/s. With one relaxation time, the current's spin polarisation is 57%, in favour of the majority spin."]}, "run_times": {"this_property": ["r²SCAN single point with band energies, 3 runs (10 atoms, 630 k-points, spin-polarised): from 31 s (bands at 280 k-points) to 44 s (bands at 320 k-points) on 16 vCPUs (AMD EPYC), summing to 1.8 min.", "BoltzTraP2, band interpolation and Boltzmann transport, 2 runs (10 atoms, 24 bands): 34 s (280 irreducible k-points) and 42 s (120 irreducible k-points) on 4 vCPUs (AMD EPYC).", "Together these used 34 vCPU-minutes."]}}